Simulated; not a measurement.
{"formula": "SrCaO2", "space_group": "I4_1/amd", "property": "point defect", "of": {"defect": "Li on Ca's site"}, "method": {"name": "HSE06 supercell at one k-point, with the atoms held where r²SCAN left them after a search in PBEsol, and corrected for its size", "program": "VASP 6.6.1, with our DFT code for the band gap and the permittivities, and pydefect 0.10.1 for the correction", "known_error": "Only two deep acceptors' levels were checked, which were 0.06 and 0.13 eV deeper than measured; it binds localised holes less deeply than our study in r²SCAN, by up to 2 eV in the widest gaps."}, "notes": ["Charges from +1 to −1 were calculated, in a supercell of 64 atoms whose images lie 10.0 Å apart. There, at one mean-value k-point, away from Γ, VASP relaxed ten defect structures with PBEsol, and then, with r²SCAN, the best at each charge that the defect held. A relaxation stops, often at its first step in the second functional, once it is predicted to gain under 4 meV more in the first or 8 meV in the second, and that gain is counted. One that runs out of steps may have up to 50 meV left. The size correction (after Kumagai and Oba) uses a static permittivity of 16 to 22 by axis.", "This Li has no valence electron left to give once the defect's charge is −1, so at +1 the further holes are on the host's atoms. Only the nearest neighbours are listed, so longer bonds may be left out.", "The remaining notes are on the crystal's structure and ground state.", "The gap in r²SCAN is typically 20 to 30% too narrow, by our tests."], "caution": "Some of these results are doubtful; see the notes after them.", "structure": {"origin_choice": 2, "cell": {"a": 5, "c": 9.926}, "sites": [["Sr", "4a", 0, 0.75, 0.125], ["Ca", "4b", 0, 0.25, 0.375], ["O", "8e", 0, 0.25, 0.1351]], "relaxed_in": "r²SCAN", "starting_structure": "a calculated one from the Alexandria database"}, "values": {"host_band_gap_eV": 5.02, "stable_charges": null, "transition_levels": [{"charges": "+1/-1", "above_valence_band_eV": null, "below_conduction_band_eV": null}]}, "ground_state": {"method": "r²SCAN", "program": "our DFT code", "energy_above_hull_meV_per_atom": 35, "magnetic_order": "none"}, "notes_on_the_results": {"notes": ["VASP then ran HSE06 on three of the defect's structures and on the perfect cell, with the atoms held. Those are the states that were stable in r²SCAN or might become so, and the hybrid hasn't tested any other charge. The valence-band top is the perfect cell's highest level, moved by r²SCAN's step from its k-point to the true top, and the gap of 5.0 eV is HSE06's by our DFT code.", "As the Fermi level rises through the gap, the defect's charge seems to go from +1 to −1. (+1/−1) isn't settled: at a charge of 0, the study in r²SCAN, with self-interaction taken out, traps its hole, and the hybrid binds it less than that study does, and by under 0.6 eV if at all, on a structure from that study. Whatever that state's energy, the charges +1 and −1 cross 0.63 eV above the valence-band top and 4.39 eV below the conduction-band bottom, so the acceptor level is at least that deep. The charge of +1 may not be stable at all, since the state at a charge of 0 may lie lower.", "Counting from the valence-band top, the study from r²SCAN's energies, in the same gap, has (+1/0) unsettled at 0.14 eV; (0/−1) at 0.87 eV. That study's energy at a charge of 0 isn't plain r²SCAN's, whose self-interaction tends to spread a carrier. The trapped hole's energy is taken from its orbital, as calculated in the same structure without that carrier.", "At a charge of −1, it has 3 O at 2.16 to 2.20 Å, where Ca had 6 O at 2.38 to 2.50 Å (of which 3 O are now 2.80 to 3.11 Å away), and lies 0.5 Å off the site. At a charge of +1, it has 5 O at 2.02 to 2.64 Å, where Ca had 6 O at 2.38 to 2.50 Å (of which 1 O is now 2.75 Å away), and lies 0.3 Å off the site, and 2 O atoms have moved 0.9 to 1.0 Å towards the defect's site, and two O have formed a bond of 1.54 Å.", "At a charge of +1, HSE06 leaves a force of 0.8 eV/Å, net of any in the perfect cell, on an atom, so that state might gain up to some tenths of an eV by relaxing. With self-interaction taken out, the study in r²SCAN traps a hole 0.87 eV from the valence-band top, at a charge of 0. Methods can differ by half an eV or more on such a carrier, even on one structure.", "These further numbers aren't settled. A state at a charge of 0 isn't counted, since a carrier is bound less than in r²SCAN with its self-interaction taken out. If it is counted, then by HSE06's own states, at +1, 0 and −1, the metastable (0/−1) lies 0.37 eV above the valence-band top.", "HSE06 often makes so wide a gap too narrow, by a few tenths of an eV or, in the widest, by over 2 eV, so levels may lie further from one edge or both than is given, and one just inside the true gap may be missed.", "The remaining notes are on the crystal's structure and ground state.", "Another structure of this formula, one from Alexandria in space group R-3m, lies 6 meV per atom below the crystal."]}, "run_times": {"this_property": ["Our DFT code, r²SCAN single point (8 atoms, 75 k-points): 4 s on 4 vCPUs (AMD EPYC).", "Our DFT code, HSE06 single point with band energies (8 atoms, 75 k-points, bands at 1 k-point): 17 s on 16 vCPUs (AMD EPYC).", "Our DFT code, r²SCAN single point with band energies (8 atoms, 147 k-points, bands at 4 k-points): 5 s on 4 vCPUs (AMD EPYC).", "Our DFT code, r²SCAN DFPT Γ-point phonons, permittivity and Born charges with their ground state (8 atoms, 75 k-points, further k-points of its own for the field's response): 26 s on 4 vCPUs (AMD EPYC).", "pydefect, finite-size charge corrections, 21 runs: 2 to 5 s each on 4 vCPUs (AMD EPYC), summing to 57 s.", "Its runs, timed or not, include those on the perfect crystal, and the semilocal search for the defect's structures."]}}